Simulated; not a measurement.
{"material": "amorphous Sc₀.₆Nb₀.₄O₁.₃₈N₀.₃₅ on GaN", "family": "amorphous insulators on GaN and silicon carbide", "design": {"channel": "GaN", "host": "Sc", "guest": "Nb", "share": 0.4, "nitrogen": 0.2}, "what": "one cell of amorphous Sc₀.₆Nb₀.₄O₁.₃₈N₀.₃₅", "formula": "Nb16Sc24N14O55", "method": "Quenched from the melt with the learned potential PET-MAD, which also gave the vibrations, and relaxed with its cell in r²SCAN (our DFT code). The gap with vibrations is from one snapshot, so its difference from the gap at rest is noisy. A gap is at Γ. It passes over one filled level for every 20 anions, and up to as many empty ones that are spread over fewer than ten atoms. The optical permittivity is from r²SCAN in VASP.", "check_against_measurements": {"summary": "Barriers for holes were compared with 18 photoemission values from three groups, mostly of simple oxides on GaN. A change of insulator within one group's values was 0.63 eV off, against 1.03 eV for predicting no change, but among the metal oxides alone it was hardly better than predicting no change. Barriers for electrons failed the same check (1.6 eV off, no better than no change), and oxynitrides, the interface's own dipole and the other properties are unchecked.", "properties": {"barrier for holes": {"bar": "missed, with an error in a change of 0.63 eV, where 0.5 was allowed and predicting no change gives 1.03", "least_change_taken_as_resolved": "0.65 eV"}}, "failed": {"barrier for electrons": "an error in a change of 1.63 eV, against a bar of 0.50 and 1.60 for predicting no change"}}, "known_limit": "Against 12 measured cases on GaN and SiC, ten of this method's conduction edges were within about 0.8 eV, as often high as low. MgO's was about 3 eV too low, and that of an oxide of Al and Ti 1.5 eV too high. So a change in the barrier for electrons between insulators was no better than predicting none.", "caveats": ["By our own rule, a cell is partly crystallised if its cations' strongest Bragg peak is over half a perfect crystal's. Glassy ones have 0.15 to 0.4 of it, and some lie between.", "The hybrid's gaps of these glasses can miss those of real films by about 2 eV either way. Silica's is 9.9 eV against a measured 8.9 (Afanas'ev and Stesmans, 2000), and MgO's barriers on GaN are 2.3 eV for holes and 0.1 for electrons, against a measured 1.2 and 2.8 (Supardan and colleagues, 2019)."], "quench_ps": 14.1, "partly_crystallised": false, "gap_ev": {"r2scan": 2.967, "hse06": 3.839, "dielectric_dependent_pbe0": 4.235, "dielectric_dependent_pbe0_with_vibrations": 4.225}, "cations": {"Nb": {"anions_around": 5.5, "median_bond_angstrom": 1.979}, "Sc": {"anions_around": 6.0, "median_bond_angstrom": 2.119}}, "largest_force_left_ev_angstrom": 0.059, "structure_from_learned_potential": {"lattice_angstrom": [[11.443, 0.0, 0.0], [0.0, 11.443, 0.0], [0.0, 0.0, 11.443]], "sites_fractional": [["Sc", 0.1013, 0.2776, 0.8084], ["O", 0.5298, 0.9969, 0.6373], ["N", 0.0507, 0.7177, 0.8343], ["Sc", 0.0481, 0.3859, 0.0504], ["Nb", 0.0043, 0.8802, 0.7141], ["Sc", 0.286, 0.5455, 0.6441], ["O", 0.9224, 0.2928, 0.4513], ["Sc", 0.7207, 0.712, 0.8543], ["Nb", 0.6845, 0.048, 0.2117], ["O", 0.0942, 0.7797, 0.3523], ["Nb", 0.047, 0.3613, 0.5561], ["N", 0.8859, 0.6283, 0.9854], ["O", 0.4839, 0.763, 0.8884], ["Nb", 0.6787, 0.7696, 0.1569], ["Nb", 0.613, 0.414, 0.8667], ["Nb", 0.8752, 0.1505, 0.6582], ["Sc", 0.8, 0.4825, 0.6245], ["O", 0.9494, 0.5636, 0.3306], ["Sc", 0.9715, 0.3851, 0.3103], ["O", 0.269, 0.2107, 0.7726], ["O", 0.1969, 0.6242, 0.5027], ["O", 0.3412, 0.3475, 0.2507], ["O", 0.738, 0.3824, 0.9569], ["Sc", 0.9514, 0.8102, 0.9857], ["O", 0.035, 0.1258, 0.858], ["O", 0.7359, 0.8038, 0.0053], ["Nb", 0.3854, 0.9351, 0.5566], ["O", 0.9004, 0.4269, 0.1432], ["O", 0.8247, 0.6015, 0.7489], ["N", 0.9746, 0.0177, 0.6116], ["N", 0.9536, 0.9936, 0.084], ["O", 0.219, 0.9026, 0.5197], ["O", 0.1804, 0.3934, 0.6589], ["O", 0.5353, 0.0177, 0.1243], ["Sc", 0.1556, 0.0139, 0.9434], ["O", 0.3076, 0.6469, 0.9898], ["O", 0.5423, 0.2578, 0.8601], ["N", 0.4705, 0.4564, 0.9782], ["O", 0.1215, 0.4113, 0.4091], ["Nb", 0.9378, 0.6041, 0.1641], ["O", 0.369, 0.8672, 0.7106], ["O", 0.1209, 0.8493, 0.0167], ["N", 0.7232, 0.8963, 0.2501], ["Sc", 0.5139, 0.4094, 0.5817], ["Sc", 0.1091, 0.0339, 0.483], ["O", 0.3498, 0.3267, 0.4814], ["N", 0.9517, 0.2976, 0.688], ["Sc", 0.3572, 0.9817, 0.13], ["O", 0.6943, 0.5355, 0.4964], ["Nb", 0.517, 0.8918, 0.7911], ["O", 0.0577, 0.03, 0.3132], ["O", 0.9679, 0.5111, 0.5708], ["Nb", 0.425, 0.5931, 0.8719], ["O", 0.3192, 0.9428, 0.9602], ["O", 0.8969, 0.9079, 0.8414], ["Sc", 0.6033, 0.1425, 0.7107], ["N", 0.8271, 0.1578, 0.2576], ["O", 0.298, 0.6591, 0.7703], ["O", 0.3954, 0.226, 0.0424], ["O", 0.7303, 0.1164, 0.0416], ["N", 0.4138, 0.4617, 0.7586], ["O", 0.1379, 0.1976, 0.549], ["Nb", 0.3053, 0.2222, 0.6013], ["O", 0.5181, 0.753, 0.1514], ["O", 0.982, 0.7685, 0.5988], ["O", 0.6038, 0.2715, 0.1407], ["O", 0.3059, 0.6185, 0.2876], ["O", 0.3528, 0.123, 0.2472], ["Sc", 0.5588, 0.146, 0.0048], ["Sc", 0.8763, 0.084, 0.9385], ["Sc", 0.0939, 0.8793, 0.2046], ["Sc", 0.3656, 0.3176, 0.8857], ["N", 0.7376, 0.1733, 0.5648], ["O", 0.1496, 0.9197, 0.7807], ["Nb", 0.678, 0.5153, 0.3303], ["Sc", 0.2322, 0.7847, 0.8778], ["O", 0.9545, 0.7678, 0.1641], ["Nb", 0.9814, 0.1172, 0.1831], ["O", 0.7659, 0.3777, 0.3032], ["Nb", 0.2503, 0.2229, 0.1439], ["O", 0.0393, 0.4349, 0.8791], ["O", 0.084, 0.5471, 0.1236], ["O", 0.0924, 0.2824, 0.2043], ["Nb", 0.9626, 0.5838, 0.8494], ["Sc", 0.3542, 0.6987, 0.1479], ["O", 0.7777, 0.1243, 0.7892], ["Sc", 0.2624, 0.7575, 0.3956], ["O", 0.5558, 0.0339, 0.8614], ["N", 0.3482, 0.0963, 0.5045], ["O", 0.4249, 0.8306, 0.4455], ["O", 0.2789, 0.8463, 0.2153], ["O", 0.5323, 0.5032, 0.2659], ["O", 0.407, 0.5322, 0.5189], ["O", 0.1997, 0.3076, 0.9863], ["Sc", 0.2937, 0.4756, 0.3832], ["O", 0.4742, 0.2428, 0.6446], ["O", 0.6041, 0.5851, 0.8493], ["O", 0.9367, 0.2266, 0.0446], ["Sc", 0.4782, 0.3859, 0.1431], ["Sc", 0.7787, 0.2947, 0.1135], ["Nb", 0.7217, 0.2253, 0.4056], ["N", 0.745, 0.6266, 0.2249], ["N", 0.6113, 0.1135, 0.3505], ["O", 0.6609, 0.3999, 0.7019], ["Sc", 0.4424, 0.2053, 0.3726], ["O", 0.6567, 0.8256, 0.7436], ["N", 0.1833, 0.0777, 0.1125], ["O", 0.5846, 0.3262, 0.4311], ["Sc", 0.0293, 0.6605, 0.4684]]}, "structure_after_r2scan": {"lattice_angstrom": [[11.219, -0.046, 0.244], [-0.046, 11.748, -0.014], [0.244, -0.014, 11.296]], "sites_fractional": [["Sc", 0.0963, 0.2725, 0.8231], ["O", 0.5004, 0.0019, 0.6521], ["N", 0.0534, 0.7109, 0.8287], ["Sc", 0.0642, 0.4058, 0.0533], ["Nb", 0.0099, 0.8765, 0.7037], ["Sc", 0.2782, 0.5356, 0.6424], ["O", 0.9179, 0.295, 0.4558], ["Sc", 0.6857, 0.7352, 0.8474], ["Nb", 0.6913, 0.0474, 0.209], ["O", 0.0905, 0.7643, 0.3507], ["Nb", 0.0304, 0.3585, 0.5678], ["N", 0.9072, 0.6187, 0.0022], ["O", 0.4992, 0.755, 0.8888], ["Nb", 0.685, 0.7689, 0.1597], ["Nb", 0.6255, 0.4192, 0.8609], ["Nb", 0.8737, 0.1398, 0.6568], ["Sc", 0.7759, 0.5304, 0.6279], ["O", 0.9253, 0.5576, 0.3475], ["Sc", 0.9754, 0.389, 0.3131], ["O", 0.2641, 0.2118, 0.7702], ["O", 0.1958, 0.6282, 0.5112], ["O", 0.3244, 0.3668, 0.229], ["O", 0.7533, 0.3956, 0.9495], ["Sc", 0.9534, 0.8013, 0.9836], ["O", 0.0466, 0.113, 0.8572], ["O", 0.7466, 0.7933, 0.0032], ["Nb", 0.3667, 0.9318, 0.5676], ["O", 0.9083, 0.4282, 0.1446], ["O", 0.8163, 0.6269, 0.7662], ["N", 0.9777, 0.0118, 0.6088], ["N", 0.9665, 0.9943, 0.0768], ["O", 0.1996, 0.8925, 0.5344], ["O", 0.1777, 0.3838, 0.6548], ["O", 0.538, 0.0273, 0.1252], ["Sc", 0.1547, 0.0024, 0.9431], ["O", 0.3124, 0.6462, 0.988], ["O", 0.5607, 0.2659, 0.852], ["N", 0.4833, 0.4606, 0.9708], ["O", 0.1161, 0.4248, 0.4162], ["Nb", 0.9384, 0.6089, 0.1758], ["O", 0.3586, 0.8519, 0.7208], ["O", 0.1271, 0.8391, 0.0197], ["N", 0.7258, 0.8988, 0.2471], ["Sc", 0.5121, 0.4035, 0.5812], ["Sc", 0.1207, 0.0381, 0.4777], ["O", 0.3476, 0.316, 0.4683], ["N", 0.9542, 0.2796, 0.6998], ["Sc", 0.3587, 0.9889, 0.1314], ["O", 0.6728, 0.5494, 0.4905], ["Nb", 0.4874, 0.9071, 0.8134], ["O", 0.0629, 0.0255, 0.3088], ["O", 0.9527, 0.5066, 0.5963], ["Nb", 0.4282, 0.5877, 0.8644], ["O", 0.3413, 0.9303, 0.9521], ["O", 0.9051, 0.9034, 0.839], ["Sc", 0.5947, 0.1391, 0.7092], ["N", 0.8359, 0.1579, 0.2552], ["O", 0.3041, 0.6488, 0.7661], ["O", 0.4057, 0.2379, 0.0371], ["O", 0.7382, 0.1175, 0.0417], ["N", 0.4093, 0.4525, 0.7538], ["O", 0.128, 0.2018, 0.5373], ["Nb", 0.2902, 0.2241, 0.5968], ["O", 0.5221, 0.7563, 0.1526], ["O", 0.9707, 0.7611, 0.5977], ["O", 0.6132, 0.2803, 0.1344], ["O", 0.3146, 0.6257, 0.2896], ["O", 0.356, 0.1387, 0.2467], ["Sc", 0.5685, 0.1568, 0.0051], ["Sc", 0.8842, 0.0766, 0.9343], ["Sc", 0.0894, 0.8728, 0.2097], ["Sc", 0.3744, 0.315, 0.8709], ["N", 0.7369, 0.1634, 0.5646], ["O", 0.1524, 0.9121, 0.7835], ["Nb", 0.6827, 0.5104, 0.3282], ["Sc", 0.2293, 0.773, 0.8698], ["O", 0.9453, 0.7696, 0.1682], ["Nb", 0.9935, 0.1176, 0.1761], ["O", 0.7702, 0.3731, 0.305], ["Nb", 0.2555, 0.2301, 0.1387], ["O", 0.0425, 0.439, 0.8788], ["O", 0.0921, 0.5465, 0.1564], ["O", 0.0932, 0.2804, 0.2039], ["Nb", 0.9599, 0.5822, 0.8494], ["Sc", 0.3531, 0.7082, 0.145], ["O", 0.7758, 0.1108, 0.7902], ["Sc", 0.2604, 0.7549, 0.4005], ["O", 0.5338, 0.0535, 0.8666], ["N", 0.3267, 0.0867, 0.5079], ["O", 0.419, 0.838, 0.4515], ["O", 0.2793, 0.8543, 0.2186], ["O", 0.535, 0.4914, 0.27], ["O", 0.4016, 0.5171, 0.5141], ["O", 0.207, 0.3144, 0.9829], ["Sc", 0.2945, 0.4746, 0.3746], ["O", 0.4668, 0.2381, 0.6384], ["O", 0.6013, 0.582, 0.8112], ["O", 0.9488, 0.2257, 0.0356], ["Sc", 0.4813, 0.3882, 0.1373], ["Sc", 0.7924, 0.2983, 0.1069], ["Nb", 0.728, 0.2222, 0.4059], ["N", 0.744, 0.6251, 0.2207], ["N", 0.6161, 0.1089, 0.3522], ["O", 0.6713, 0.4049, 0.6879], ["Sc", 0.45, 0.1884, 0.3834], ["O", 0.6438, 0.8679, 0.7603], ["N", 0.1958, 0.0832, 0.1009], ["O", 0.5882, 0.3165, 0.4339], ["Sc", 0.0256, 0.6485, 0.4735]]}, "run_times": ["r²SCAN and HSE06 on the channel's crystal in our DFT code (4 atoms): 11 s on 16 vCPUs (Intel Xeon).", "melt, quench and vibrations of the glass with PET-MAD, 6 runs (109 atoms): 1,746 to 2,359 s each on 4 vCPUs (AMD EPYC).", "r²SCAN relaxation of the glass in our DFT code, 6 runs (109 atoms): 210 to 830 s each on 16 vCPUs (Intel Xeon).", "levels of the glass in our DFT code, once with HSE06 and twice with dielectric-dependent PBE0, 6 runs (109 atoms): 312 to 743 s each on 16 vCPUs (Intel Xeon).", "melt and quench of the insulator on the channel with PET-MAD, 10 runs (285 atoms): 1,357 to 1,945 s each on 16 vCPUs (AMD EPYC).", "r²SCAN relaxation of the stack in our DFT code, 10 runs (375 atoms): 608 to 1,075 s each on 16 vCPUs (Intel Xeon)."]}